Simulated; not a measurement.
{"material": "amorphous Sb₆Se₉₄", "family": "selector and phase-change alloys", "design": {"base": "Se", "second": "Sb", "second_percent": 6, "third": null, "third_percent": 0, "fourth": null, "fourth_percent": 0}, "nominal_atomic_percent": {"Sb": 6.0, "Se": 94.0}, "method": "One cell of this glass, which learned potentials quenched from the melt and DFT then relaxed. One cell's values scatter about the glass's. The melts were cooled under a load, which was chosen to bring six trial glasses near their measured densities. So fast a quench leaves more disorder than a real glass has, and the composition may really crystallise or unmix. VASP then calculated the cells in r²SCAN+rVV10 at one k-point, without spin. A cell counts as relaxed if no force is over 0.15 eV/Å. A learned potential proposes how the ions follow a strain or a field, and directions in which it slides are pinned. That can leave one cell's modulus a fifth too high. The moduli are Voigt's averages, an upper bound. Neighbours are counted within 0.4 Å of the sum of their covalent radii but not across four-membered rings, and their means are over the atoms. The mean bond length averages each kind of bond's median. The formation energy is from the elements' crystals and molecules, whose runs had their own cutoff and k-meshes, with no correction. The electrons' responses are plain r²SCAN's. The spectrum is of independent electrons on a finer mesh, with the empty bands raised by HSE06's shift. Tauc's line is fitted where α is 100,000 to 400,000 per cm. The index is at 1550 nm, from that spectrum alone. The index leaves out the defects' absorption, below the Tauc gap or under 0.25 eV in r²SCAN. A nearly gapless cell's index can be a fifth from the others'.", "check_against_measurements": {"summary": "Against measurements on chalcogenide films and glasses, this method's mean error, and its root-mean-square error in a change, were: density 3% low and 4% (32 cases, and 1 with no value); Young's modulus 14% low and 20% (32 cases); index 7% high and 11% (18 cases); dielectric constant κ 4% high and 24% (8 cases, and 2 with no value); Tauc gap 22% low and 29% (27 cases). Over amorphous materials of all sorts, they were 1% high and 2% for 50 bond lengths, and 1% high and 13% for 53 coordination numbers. Between like materials the Tauc gap did no better than predicting no change. There were too few cases to judge dielectric constant κ. No formation energy or thermal conductivity was compared.", "properties": {"density": {"bar": "met", "least_change_taken_as_resolved": "10%"}, "Young's modulus": {"bar": "missed, with an error in a change of 20%, against a bar of 13% and 44% for predicting no change", "least_change_taken_as_resolved": "22%"}, "refractive index": {"bar": "missed, with an error in a change of 11%, against a bar of 3.5% and 22% for predicting no change", "least_change_taken_as_resolved": "13%"}, "mean bond length": {"bar": "missed, with an error in a change of 2.7% among films, against a bar of 2% and 22% for predicting no change", "least_change_taken_as_resolved": "4%"}, "mean coordination number": {"bar": "missed, with an error in a change of 13% (15% among films), against a bar of 10% and 69% for predicting no change", "least_change_taken_as_resolved": "17%"}}, "failed": {"Tauc gap, between like materials": "an error in a change of 29%, against a bar of 9% and 24% for predicting no change"}}, "atoms_in_the_cell": {"Sb": 6, "Se": 94}, "density_g_per_cm3": 4.372, "youngs_modulus_gpa": 14.74, "mean_coordination": 2.08, "mean_bond_length_angstrom": 2.416, "formation_energy_ev_per_atom": 0.059, "refractive_index": 2.822, "tauc_gap_ev": 1.365, "bulk_modulus_gpa": 11.178, "shear_modulus_gpa": 5.757, "electronic_dielectric_constant": 8.873, "hse06_gap_between_levels_at_gamma_ev": 0.564, "failures": ["It gave no ions' response. The learned potential, which proposes the ions' moves, kept sliding into other minima."], "structure_from_the_learned_potential": {"cubic_cell_side_angstrom": 14.56, "positions_angstrom": {"Sb": [[7.582, 4.422, 9.99], [11.518, 13.896, 3.19], [10.052, 2.662, 0.04], [9.476, 12.405, 6.172], [10.627, 6.362, 2.032], [9.088, 2.845, 3.91]], "Se": [[6.95, 13.351, 0.752], [1.264, 14.437, 11.103], [2.481, 11.245, 12.399], [7.066, 3.618, 7.547], [8.675, 11.728, 0.268], [11.049, 0.21, 14.401], [13.411, 12.247, 9.688], [7.852, 9.21, 2.913], [10.868, 9.068, 11.222], [5.618, 2.64, 3.092], [11.154, 11.34, 11.751], [1.947, 6.186, 14.033], [5.373, 6.396, 3.113], [12.693, 4.218, 4.697], [4.659, 0.47, 2.594], [3.592, 12.1, 1.584], [8.266, 8.321, 9.519], [11.804, 3.766, 1.52], [7.029, 11.38, 6.311], [10.122, 8.899, 3.146], [11.594, 4.03, 11.033], [13.436, 8.279, 3.848], [4.229, 5.46, 5.012], [2.797, 1.029, 1.347], [3.749, 9.034, 6.08], [0.015, 5.335, 7.796], [8.286, 6.467, 12.513], [12.611, 14.428, 12.691], [3.486, 8.571, 9.826], [12.952, 3.84, 6.982], [10.642, 1.542, 5.673], [14.192, 5.764, 13.43], [6.339, 1.897, 14.094], [10.223, 5.031, 9.45], [11.423, 8.593, 13.506], [3.036, 8.56, 1.166], [6.086, 6.863, 11.6], [9.197, 0.318, 7.056], [11.434, 0.295, 10.678], [7.616, 5.442, 0.077], [1.043, 3.48, 11.196], [0.923, 9.38, 3.438], [4.876, 7.519, 0.219], [13.03, 7.417, 1.659], [7.672, 6.974, 6.022], [6.915, 1.72, 4.827], [8.747, 4.892, 6.582], [6.464, 1.24, 11.837], [2.521, 6.498, 10.309], [0.367, 13.207, 8.035], [14.355, 10.127, 10.054], [5.244, 8.721, 12.724], [1.007, 1.188, 2.896], [14.334, 12.291, 1.46], [13.38, 7.01, 8.895], [8.447, 2.208, 11.067], [7.641, 9.679, 0.614], [5.061, 12.412, 14.315], [1.659, 3.136, 4.039], [7.403, 11.403, 11.959], [4.108, 1.276, 8.121], [6.593, 7.575, 7.967], [4.171, 10.092, 2.605], [11.094, 6.31, 13.539], [1.579, 13.284, 13.103], [9.525, 9.882, 8.27], [8.939, 1.183, 1.903], [3.676, 4.882, 9.008], [12.436, 12.631, 5.4], [10.773, 8.594, 6.728], [4.626, 12.784, 9.895], [11.173, 6.058, 4.635], [3.614, 12.757, 5.907], [2.388, 9.442, 7.926], [2.684, 7.175, 5.058], [3.294, 0.478, 5.954], [9.249, 12.49, 10.985], [2.61, 1.825, 11.55], [0.795, 4.911, 2.811], [14.258, 3.474, 13.185], [7.434, 5.338, 3.144], [13.365, 14.329, 6.758], [12.09, 11.738, 1.831], [2.39, 4.551, 1.017], [5.621, 12.364, 4.718], [6.163, 11.057, 9.94], [0.488, 10.007, 12.291], [5.712, 4.176, 14.119], [4.898, 3.53, 10.461], [13.016, 8.763, 7.363], [12.494, 2.176, 9.852], [0.729, 11.723, 3.522], [5.847, 14.447, 8.596], [9.196, 12.846, 3.669]]}}, "structure_relaxed_by_dft": {"cubic_cell_side_angstrom": 14.576, "positions_angstrom": {"Sb": [[7.611, 4.314, 9.829], [11.562, 13.552, 3.503], [10.256, 2.573, 0.005], [9.263, 12.368, 6.46], [10.74, 6.53, 2.009], [9.232, 2.608, 3.92]], "Se": [[6.969, 13.3, 0.981], [1.621, 14.233, 11.102], [2.522, 10.968, 12.455], [6.942, 3.532, 7.368], [8.75, 11.802, 0.421], [11.68, 0.363, 14.462], [13.79, 12.223, 9.77], [7.758, 9.191, 2.899], [10.93, 9.691, 11.465], [5.747, 2.61, 3.004], [11.188, 11.942, 11.987], [1.437, 6.733, 13.933], [5.839, 6.735, 3.543], [12.579, 4.117, 4.469], [4.606, 0.504, 2.553], [3.55, 12.176, 1.558], [8.557, 8.224, 10.036], [11.974, 3.998, 1.236], [6.813, 11.311, 6.394], [9.986, 8.854, 3.402], [11.37, 4.247, 10.766], [13.468, 8.352, 4.004], [4.295, 5.339, 4.824], [2.883, 1.14, 1.12], [3.909, 8.93, 6.185], [14.506, 5.409, 7.508], [7.782, 5.933, 12.037], [13.279, 0.437, 12.753], [3.403, 8.563, 9.835], [12.93, 3.816, 6.779], [10.538, 1.411, 5.899], [14.129, 5.912, 12.547], [6.417, 1.758, 14.189], [10.059, 5.016, 9.01], [11.438, 9.019, 13.726], [3.182, 8.525, 1.391], [5.454, 6.457, 11.818], [8.88, 0.326, 7.152], [11.906, 0.414, 10.805], [7.516, 5.198, 0.374], [1.043, 3.156, 11.02], [0.919, 9.496, 3.662], [5.097, 7.562, 0.512], [13.07, 7.715, 1.713], [7.162, 7.111, 6.528], [6.967, 1.607, 4.77], [8.361, 5.023, 6.31], [6.478, 1.296, 11.875], [2.533, 6.396, 10.035], [0.606, 12.928, 7.913], [14.359, 9.958, 10.073], [5.336, 8.515, 12.881], [0.991, 1.339, 2.518], [14.223, 12.179, 1.335], [13.287, 6.958, 8.753], [8.49, 2.112, 10.983], [7.754, 9.713, 0.596], [5.128, 12.435, 14.385], [1.6, 3.299, 3.679], [7.444, 11.505, 12.079], [3.818, 1.007, 8.144], [6.726, 7.177, 8.797], [4.153, 10.238, 2.716], [11.535, 6.761, 13.597], [1.835, 13.081, 13.155], [9.296, 9.837, 8.464], [9.311, 0.976, 1.904], [3.89, 4.97, 8.731], [12.318, 12.254, 5.723], [10.576, 8.683, 6.834], [4.668, 12.605, 9.937], [11.114, 6.018, 4.551], [3.522, 12.878, 5.563], [2.411, 9.436, 7.898], [2.842, 7.138, 4.999], [3.689, 0.627, 5.816], [9.082, 13.026, 11.454], [2.701, 1.71, 11.705], [0.558, 5.079, 2.612], [14.121, 3.611, 12.881], [7.535, 5.303, 2.845], [13.54, 14.028, 6.73], [11.979, 11.61, 1.802], [2.005, 4.962, 0.642], [5.609, 12.333, 4.657], [6.364, 11.026, 9.995], [0.438, 9.878, 12.326], [5.609, 3.964, 14.38], [4.985, 3.698, 10.373], [12.85, 8.835, 7.373], [12.367, 2.376, 9.684], [0.627, 11.841, 3.422], [5.734, 14.509, 8.882], [9.156, 12.688, 3.91]]}}, "run_times": ["melt and quench on a learned NEP in LAMMPS, and an anneal on PET-MAD-S 1.6, 6 runs (100 atoms): 700 to 732 s each on 4 vCPUs (Intel Xeon).", "r²SCAN+rVV10 relaxation in VASP, 6 runs (100 atoms): 692 to 1,727 s each on 16 vCPUs (AMD EPYC, Intel Xeon).", "r²SCAN response to a field in VASP, 4 runs (100 atoms): 1,828 to 3,746 s each on 16 vCPUs (AMD EPYC, Intel Xeon).", "r²SCAN+rVV10 force constants in VASP, 3 runs (100 atoms): 477 to 1,543 s each on 16 vCPUs (AMD EPYC, Intel Xeon).", "r²SCAN+rVV10 elastic constants in VASP, 6 runs (100 atoms): 804 to 1,468 s each on 16 vCPUs (AMD EPYC, Intel Xeon).", "HSE06 levels in VASP, 4 runs (100 atoms): 191 to 447 s each on 16 vCPUs (AMD EPYC, Intel Xeon).", "r²SCAN optical spectrum in VASP, 4 runs (100 atoms): 431 to 1,025 s each on 16 vCPUs (AMD EPYC, Intel Xeon).", "r²SCAN+rVV10 force constants in VASP, with no result: 467 s on 16 vCPUs (AMD EPYC)."]}